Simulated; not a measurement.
{"formula": "LaZnAs2", "space_group": "P4/nmm", "property": "relaxed structure and formation energy", "method": {"name": "r²SCAN", "program": "dft", "known_error": "On compounds other than oxides and halides in our tests, it missed measured formation enthalpies by 0.06 eV per atom and volumes by 1.6% on average. Its competing phases and elements may have used any of our builds. Put on one zero, their energies agreed within 0.13 meV per atom in nine of ten, but about one magnetic run in fifty ended in another state."}, "notes": ["A learned potential took the relaxation's first steps, and DFT finished it. No distortion of lower symmetry was looked for, except any that an order of spins or orbitals brings, so the crystal may be unstable against one.", "The hull is built from a list of measured and predicted phases of these elements, in the same method. Most of those were relaxed by a learned potential and then loosely by DFT, which in a few left the potential's cell as it was.", "The states at the Fermi level are averaged over about 0.1 eV.", "A label such as As1 counts that element's sites, in the structure's order.", "The formation energy is relative to double hcp La, hcp Zn and black As (not its usual form).", "Our list of phases has no other structure of this formula, so none was compared."], "values": {"formation_energy_eV_per_atom": -0.914, "energy_above_hull_meV_per_atom": 134, "cohesive_energy_eV_per_atom": 3.7, "band_gap_eV": 0.0, "states_at_fermi_level_per_eV_per_atom": 0.3, "unenhanced_sommerfeld_coefficient_mJ_per_K2_per_mol_of_atoms": 0.71, "density_g_per_cm3": 6.6, "volume_Å3_per_atom": 22.29, "magnetic_order": "none", "dimensions_of_bonding": 3, "is_polar": false, "nearest_neighbours_Å": {"Zn–As": 2.58, "As–As": 2.94, "La–As": 3.05}, "neighbours": {"La": "8 As (4 at 3.05 and 4 at 3.26 Å) and 4 Zn at 3.59 Å", "Zn": "4 As at 2.58 Å, 4 Zn at 2.94 Å and 4 La at 3.59 Å [ZnAs₄ tetrahedron]", "As1": "4 As at 2.94 Å and 4 La at 3.05 Å", "As2": "4 Zn at 2.58 Å and 4 La at 3.26 Å"}, "lowest_mixture_of_other_formulas": [{"formula": "LaZn3As3", "space_group": "R-3", "share_of_atoms": 0.438, "formation_energy_eV_per_atom": -0.723, "structure_is_by_analogy": true}, {"formula": "LaAs", "space_group": "Fm-3m", "share_of_atoms": 0.375, "formation_energy_eV_per_atom": -1.838, "structure_is_from": "the Materials Project"}, {"formula": "ZnAs2", "space_group": "P2_1/c", "share_of_atoms": 0.188, "formation_energy_eV_per_atom": -0.223, "structure_is_from": "the Materials Project"}], "energy_above_that_mixture_meV_per_atom": 134}, "structure": {"origin_choice": 2, "cell": {"a": 4.156, "c": 10.322}, "sites": [["La", "2c", 0.25, 0.25, 0.284], ["Zn", "2a", 0.75, 0.25, 0], ["As", "2b", 0.75, 0.25, 0.5], ["As", "2c", 0.25, 0.25, 0.8522]], "relaxed_in": "r²SCAN", "before_relaxation": {"source": "a calculated one from the Alexandria database", "space_group": "P4/nmm", "origin_choice": 2, "cell": {"a": 4.154, "c": 10.354}, "sites": [["La", "2c", 0.25, 0.25, 0.2794], ["Zn", "2a", 0.75, 0.25, 0], ["As", "2b", 0.75, 0.25, 0.5], ["As", "2c", 0.25, 0.25, 0.8458]]}}, "notes_on_the_results": {"notes": ["Through its 8 As, La shares faces with 4 La, edges with 4 La and 4 Zn, and corners with 4 La and 8 Zn. Through its 4 As, Zn shares edges with 4 La and 4 Zn, and corners with 8 La and 4 Zn (Zn–As–Zn 107°).", "The LaZn₃As₃ in the mixture lies 3 meV per atom below a measured form, which is in space group Pnma (COD 4326722).", "No lower state came from starting with parallel spins."]}, "run_times": {"relaxation_and_ground_state": ["The learned potential PET-MAD, first guess at the structure, which DFT may not use (8 atoms): 11 s on 4 vCPUs (Intel Xeon).", "r²SCAN single point, 5 runs (8 atoms): from 9 s (64 k-points, spin-polarised) to 14 s (196 k-points, spin-polarised, light settings) on 4 vCPUs (Intel Xeon), summing to 60 s.", "r²SCAN relaxation (8 atoms, 256 k-points, 5 steps): 23 s on 4 vCPUs (Intel Xeon).", "r²SCAN relaxation (8 atoms, 486 k-points, 4 steps): 7 s on 16 vCPUs (Intel Xeon).", "r²SCAN single point with band energies (8 atoms, 256 k-points, bands at 126 k-points): 23 s on 4 vCPUs (Intel Xeon).", "Together these used 9.7 vCPU-minutes."]}}